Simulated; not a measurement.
{"formula": "Pd2AgAs", "space_group": "P4/mmm", "property": "plasma frequency and Fermi velocity", "method": {"name": "r²SCAN", "program": "The DFT code and BoltzTraP2 26.3.1", "known_error": "In our tests on 28 metals, its plasma frequencies missed the measured ones by 13% in the median and were mostly too high, most of all in the magnets Fe and FeSn, at 1.7 and 2.6 times the measured."}, "notes": ["BoltzTraP2 interpolated the bands from 720 irreducible k-points. The sums over the Fermi surface are at 300 K, without spin–orbit coupling. The plasma frequency is Drude's, unscreened. All electrons are taken to have one mean free path λ, which isn't calculated. Correlations that make electrons heavier are left out."], "structure": {"cell": {"a": 3.109, "c": 6.617}, "sites": [["Pd", "2g", 0, 0, 0.2743], ["Ag", "1c", 0.5, 0.5, 0], ["As", "1d", 0.5, 0.5, 0.5]], "relaxed_in": "r²SCAN", "starting_structure": "a calculated one from the Alexandria database"}, "values": {"plasma_frequency_eV": 5.63, "rms_fermi_velocity_1e5_m_per_s": 7.58, "resistivity_times_mean_free_path_1e-16_ohm_m2": 12.3, "lowest_plasma_frequency_eV": 5.06, "highest_plasma_frequency_eV": 6.62, "resistivity_times_mean_free_path_along_best_axis_1e-16_ohm_m2": 9.5, "resistivity_times_mean_free_path_along_worst_axis_1e-16_ohm_m2": 14.4}, "ground_state": {"method": "r²SCAN", "program": "dft", "energy_above_hull_meV_per_atom": 112, "magnetic_order": "none"}, "notes_on_the_results": {"notes": ["The plasma frequency is 5.06 eV in the ab plane and 6.62 along c, with a root mean square of 5.63. On their own k-mesh, these sums have 0.34 states per eV and atom at the Fermi level.", "The resistivity times λ is 14.4 × 10⁻¹⁶ Ω m² in the ab plane and 9.50 along c, with a harmonic mean of 12.3."]}, "run_times": {"this_property": ["r²SCAN single point with band energies, 5 runs (4 atoms, 648 k-points): from 17 s (bands at 320 k-points) to 29 s (bands at 720 k-points) on 4 vCPUs (Intel Xeon), summing to 2.0 min.", "BoltzTraP2, band interpolation and Boltzmann transport, 3 runs (4 atoms, 3 bands): from 10 s (126 irreducible k-points) to 15 s (720 irreducible k-points) on 4 vCPUs (AMD EPYC), summing to 37 s.", "Together these used 11 vCPU-minutes."]}}